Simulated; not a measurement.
{"formula": "La2SnO5", "space_group": "Pnma", "property": "band gap under pressure", "method": {"name": "r²SCAN, from cells of slightly less and more volume with the shape and atoms relaxed, at 0 K", "program": "dft", "known_error": "In our tests of r²SCAN on nine mostly stiff crystals without moments, the gap's dE/d ln V was on average 1.0 eV from the measured one and its dE/dP 7 meV per GPa, though a soft crystal's error per GPa can be many times that."}, "notes": ["The slopes leave out spin–orbit coupling, which can change them.", "The remaining notes are on the crystal's structure and ground state.", "The gap in r²SCAN is typically 20 to 30% too narrow, by our tests."], "caution": "Some of these results are doubtful; see the notes after them.", "values": {"gap_slope_with_pressure_meV_per_GPa": null, "gap_slope_with_log_volume_eV": null, "least_direct_gap_slope_with_log_volume_eV": -5.29, "hydrostatic_bulk_modulus_GPa": 140}, "structure": {"cell": {"a": 7.729, "b": 3.896, "c": 16.436}, "sites": [["La", "4c", 0.1204, 0.25, 0.0824], ["La", "4c", 0.1321, 0.25, 0.7445], ["Sn", "4c", 0.1185, 0.25, 0.4286], ["O", "4c", 0.2828, 0.25, 0.3295], ["O", "4c", 0.3448, 0.25, 0.4959], ["O", "4c", 0.3914, 0.25, 0.6719], ["O", "4c", 0.4137, 0.25, 0.9662], ["O", "4c", 0.4122, 0.25, 0.15]], "relaxed_in": "r²SCAN", "starting_structure": "a calculated one from the Alexandria database"}, "ground_state": {"method": "r²SCAN", "program": "dft", "energy_above_hull_meV_per_atom": 54, "band_gap_eV": 3.48, "band_gap_with_spin_orbit_eV": 3.48, "magnetic_order": "none"}, "notes_on_the_results": {"notes": ["With 2% less and more volume (steps of 0.02 in ln V), and the shape and atoms relaxed, the pressure changes by +2.94 and −2.67 GPa, which is a bulk modulus of 140 GPa. Each 1% of volume changes a by 0.46%, b by 0.19% and c by 0.35%.", "The r²SCAN gap changes by +122 meV when squeezed and by −136 meV when stretched. Those make no single slope, as the top of the valence bands moves to another k-point when squeezed. The squeezed side alone gives a dE/d ln V of −6.12 eV and the stretched side −6.78, and neither counts as a result.", "The least direct gap changes by +105 meV when squeezed and by −106 meV when stretched, so its dE/d ln V is −5.29 eV and its dE/dP is 37.7 meV per GPa."]}, "run_times": {"this_property": ["r²SCAN relaxation in a fixed cell, 8 runs (32 atoms, 80 k-points): from 35 s (4 steps) to 63 s (6 steps) on 16 vCPUs (AMD EPYC), summing to 5.9 min.", "r²SCAN single point with band energies, 3 runs (32 atoms, bands at 45 k-points): from 21 s (16 k-points) to 26 s (20 k-points) on 16 vCPUs (AMD EPYC), summing to 72 s.", "Together these used 1.9 vCPU-hours."]}}